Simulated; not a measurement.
{"property": "hyperfine couplings of a paramagnetic defect, as ESR and ENDOR would see them", "host": "β-Ga₂O₃", "formula": "Ga2O3", "defect": "C on a site of O next to S on a site of O", "symbol": "C_O–S_O", "charge": 1, "spin_S": "1/2", "lies_on": "site 1 of O's 3 kinds (3 Ga at a mean 1.91 Å in the crystal) and site 1 of O's 3 kinds (3 Ga at a mean 1.91 Å in the crystal)", "method": "Every coupling is calculated by DFT, and not measured, in the plane-wave PAW program VASP 6.6.1 (a patched build), with the tensors as in Szász, Hornos, Marsman and Gali (Phys. Rev. B 88, 075202). Each is under its method's name: the screened hybrid HSE06; DD-PBE0, an unscreened hybrid with a share of 1/ε∞ = 0.265 of exact exchange (with ε∞ from r²SCAN in our DFT code); the meta-GGA r²SCAN; or the GGA PBEsol. With less exact exchange a trapped carrier tends to spread further. The cell has 170 sites, on r²SCAN's lattice from our DFT code, with the Γ point alone, a cutoff of 405 eV and the PAW files C, Ga_d_GW, O and S_GW. The starting structure and the spin came from an earlier search over sites, shapes and spins, in r²SCAN and HSE06 in our DFT code. HSE06 relaxed it at that spin, aiming at forces under 0.05 eV/Å. Each method was then made self-consistent at that one structure and spin, from HSE06's orbitals. The contact term includes VASP's perturbative term for the core's polarisation at C and O, which VASP finds with a GGA's potential in every method. It leaves out the frozen core's polarisation at Ga and S. The calculation is scalar-relativistic, with no spin–orbit coupling, and so has no g shift and no orbital term. It has no vibrations either. Nuclear spins, moments and abundances are from EasySpin's table, after Stone (IAEA INDC(NDS)-0658 and 0650).", "lab_check": "For nuclei other than transition-metal guests' own, the method passed its check against 73 measured couplings of 45 centres: HSE06's median error in a coupling's size was 7%, with 65 within 30%. DD-PBE0's was 7%, r²SCAN's 10% and PBEsol's 19%. HSE06's median error in 16 measured quadrupole couplings' sizes was 8%, and 58 of 71 centres had the point group of their source's model. Signs weren't checked, and many of the measured values were read from abstracts or from others' tables. Another 8 measured centres have no finished calculation.", "known_error": "In tests in HSE06 on a few centres, the largest coupling of the atom with the most spin changed by up to 7% in a cell twice as large (5 centres, in SiC, AlN, Si₃N₄ and HfO₂), by up to 3% with a higher cutoff and finer grids (9 centres), and by under 1% when relaxed further (10). In the first two of those tests, weaker couplings changed by up to 11% and 6%. All of those were at the Γ point. For five more centres in smaller cells of InGaZnO₄, In₂O₃ and ZnO, three of them at a mean-value point, the higher cutoff and finer grids changed none by over 4%. In narrower gaps the spin reaches further, and the errors are larger: for Se⁺ in Si, in PBEsol, 512 sites on a mesh changed the nearest Si's coupling by about 20%, and a weaker one by over a factor of two. Each PAW file was tested on a few small radicals or free ions, against all-electron X2C in PySCF in the same functional, with the coupling's operator by our own code. Each isotope below has VASP's error in a for the worst test with s-like spin, and for the worst with pure p or d spin, whose a comes from polarisation alone, where there was such a test. Those errors are percentages of the all-electron HSE06 value, and a positive one lies on the side away from zero. With p or d spin, much of r²SCAN's and PBEsol's difference from HSE06 in a is this error in the core's treatment, so b and the atoms' spins compare the functionals more fairly. The field gradients weren't tested in that way. Quadrupole couplings of B, Zn, Ga, Ge and In may be somewhat off. Searching 61 defects again, with three times the random moves, found a lower state at 7 of their 183 stable charges (4%).", "definitions": "Couplings are for H = S·A·I, with the state's whole spin S, and include the sign of the isotope's magnetic moment. The isotropic part a is the contact term. The axial part b is half of the dipolar principal value of largest size, so an axial tensor has a + 2b along its axis and a − b across it. At g = 2, 28.0 MHz splits a line by 1 mT. Vzz is the electric field gradient's principal value of largest size, and η is |Vxx − Vyy|/|Vzz|. In the methods other than HSE06, b and Vzz are from the principal values whose axes lie nearest to HSE06's. An atom's spin is the net spin, in electrons, of all the space that is nearer to it than to any other atom, so a vacancy's is shared among its neighbours. The parts by angular momentum are those within its PAW sphere, which misses much of a diffuse orbital and can take in some of a neighbour's. Places are in Å from the defect's middle. They and the axes are in the Cartesian frame of the primitive cell below. A small v is a vacancy.", "notes": ["In the search this charge was never the lowest, at any Fermi level in the gap, so it would be seen only out of equilibrium, as after light or irradiation."], "structure_in_HSE06": {"in_words": "One C lies 0.64 Å from a 3-fold site of O, with 1 S at 1.75 Å and 2 Ga at 1.94 to 2.02 Å. One S lies 0.75 Å from a 3-fold site of O, with 1 C at 1.75 Å, 4 Ga at 2.23 to 2.86 Å and 2 O at 2.86 Å. Those two atoms are 1.75 Å apart.", "atoms_as_element_x_y_z_spin": ["C -0.72 0.39 0.29 0.65", "S 0.72 -0.39 -0.29 0.11", "Ga -1.63 0.81 -1.37 0.01", "Ga -1.46 -0.78 1.76 0.01", "Ga 1.93 -0.68 1.57 0.01", "Ga 1.66 0.98 -1.95 0.01", "Ga -1.46 2.39 1.84 0.03"]}, "spin_on_all_atoms_by_element": {"HSE06": {"C": 0.65, "Ga": 0.09, "O": 0.14, "S": 0.11}, "DD-PBE0": {"C": 0.66, "Ga": 0.09, "O": 0.14, "S": 0.11}, "r²SCAN": {"C": 0.65, "Ga": 0.08, "O": 0.16, "S": 0.11}, "PBEsol": {"C": 0.57, "Ga": 0.1, "O": 0.19, "S": 0.14}}, "isotopes": {"¹³C": {"I": "1/2", "γ/2π_MHz/T": 10.708, "natural_abundance_percent": 1.07, "tests_on_radicals": {"with s-like spin": {"all_electron_a_in_HSE06_MHz": 288, "VASP's_error_percent": {"HSE06": 1, "r²SCAN": 9, "PBEsol": 5}}, "with pure p spin": {"all_electron_a_in_HSE06_MHz": 83.2, "VASP's_error_percent": {"HSE06": 5, "r²SCAN": 40, "PBEsol": 19}}, "VASP's_error_in_b_in_HSE06_percent": 3}}, "³³S": {"I": "3/2", "γ/2π_MHz/T": 3.272, "Q_barn": -0.0678, "natural_abundance_percent": 0.76, "tests_on_radicals": {"with s-like spin": {"all_electron_a_in_HSE06_MHz": 230, "VASP's_error_percent": {"HSE06": 1, "r²SCAN": -3, "PBEsol": 3}}, "with pure p spin": {"all_electron_a_in_HSE06_MHz": 34.3, "VASP's_error_percent": {"HSE06": -1, "r²SCAN": -18, "PBEsol": 18}}, "VASP's_error_in_b_in_HSE06_percent": 0}}, "⁶⁹Ga": {"I": "3/2", "γ/2π_MHz/T": 10.248, "Q_barn": 0.171, "natural_abundance_percent": 60.108, "tests_on_radicals": {"with s-like spin": {"all_electron_a_in_HSE06_MHz": 1783, "VASP's_error_percent": {"HSE06": -1, "r²SCAN": -3, "PBEsol": 0}}, "with pure p spin": {"all_electron_a_in_HSE06_MHz": -310, "VASP's_error_percent": {"HSE06": 22, "r²SCAN": 31, "PBEsol": 5}}, "VASP's_error_in_b_in_HSE06_percent": -2}}, "¹⁷O": {"I": "5/2", "γ/2π_MHz/T": -5.774, "Q_barn": -0.0256, "natural_abundance_percent": 0.038, "tests_on_radicals": {"with s-like spin": {"all_electron_a_in_HSE06_MHz": -275, "VASP's_error_percent": {"HSE06": 3, "r²SCAN": 15, "PBEsol": 6}}, "with pure p spin": {"all_electron_a_in_HSE06_MHz": -58.8, "VASP's_error_percent": {"HSE06": 5, "r²SCAN": 69, "PBEsol": 19}}, "VASP's_error_in_b_in_HSE06_percent": 2}}}, "about_the_shells": "No symmetry was imposed on the runs. The approximate point group has those of the crystal's operations that keep the nearby atoms within 0.07 Å (0.2 Å in a flexible network, if its bonds match), and the main spins and their couplings within 15%, in HSE06 or on a mesh if one was run. Spins and tensors are averaged over it, since the supercell and its k-point often have less symmetry than the defect. Where they split like nuclei by more than that, the group found is too low. A shell is the nuclei of one element that lie about as far from the defect's middle and whose principal values match within about 5% of the largest, by symmetry or by chance. Its values are their mean, and its place, neighbours and axis are those of one of them. Only the defect's own atoms, those with the most spin and the most strongly coupled are given, and none that lies nearly as close to the defect's image in the next cell. The values are for one frozen structure, whose spin can be gathered on fewer atoms than ESR finds. A real centre that hops or tunnels between like distortions shows their average, and one on another of the host's sites may differ.", "approximate_point_group": "C1", "shells": [{"nucleus": "¹³C", "count": 1, "role": "the defect's own and the one with the most spin in HSE06", "place_Å": "-0.72 0.39 0.29", "neighbours": "1 S at 1.75 Å and 2 Ga at 1.94 to 2.02 Å", "spin_on_each_atom": {"HSE06": 0.654, "DD-PBE0": 0.659, "r²SCAN": 0.65, "PBEsol": 0.575}, "spin_in_its_sphere_in_HSE06": {"s": 0.023, "p": 0.334}, "isotropic_a_MHz": {"HSE06": 80.6, "DD-PBE0": 81.8, "r²SCAN": 142, "PBEsol": 62.3}, "core's_part_of_a_in_HSE06_MHz": -70.1, "axial_b_MHz": {"HSE06": 60.3, "DD-PBE0": 60.6, "r²SCAN": 62.1, "PBEsol": 52.7}, "principal_values_in_HSE06_MHz": [201, 20.8, 19.8], "axis_of_b_in_HSE06": "0.50 0.81 0.31"}, {"nucleus": "³³S", "count": 1, "role": "the defect's own", "place_Å": "0.72 -0.39 -0.29", "from_the_nearest_atom_with_the_most_spin_Å": 1.75, "neighbours": "1 C at 1.75 Å and 2 Ga at 2.23 to 2.35 Å", "spin_on_each_atom": {"HSE06": 0.114, "DD-PBE0": 0.113, "r²SCAN": 0.113, "PBEsol": 0.138}, "spin_in_its_sphere_in_HSE06": {"s": 0.001, "p": 0.048, "d": 0.016}, "isotropic_a_MHz": {"HSE06": -1.41, "DD-PBE0": -1.72, "r²SCAN": 6.43, "PBEsol": 0.27}, "axial_b_MHz": {"HSE06": 11.2, "DD-PBE0": 11.1, "r²SCAN": 10.5, "PBEsol": 13.1}, "principal_values_in_HSE06_MHz": [21.0, -13.9, -11.3], "axis_of_b_in_HSE06": "0.51 0.80 0.31", "quadrupole_coupling_eQVzz/h_MHz": {"HSE06": -22.3, "DD-PBE0": -22.4, "r²SCAN": -22.3, "PBEsol": -20.3}, "η_in_HSE06": 0.32}, {"nucleus": "⁶⁹Ga", "count": 1, "place_Å": "1.66 0.98 -1.95", "from_the_nearest_atom_with_the_most_spin_Å": 3.32, "neighbours": "5 O at 1.92 to 2.09 Å and 1 S at 2.35 Å", "spin_on_each_atom": {"HSE06": 0.011, "DD-PBE0": 0.011, "r²SCAN": 0.011, "PBEsol": 0.012}, "spin_in_its_sphere_in_HSE06": {"s": 0.003, "p": 0.004, "d": 0.002}, "isotropic_a_MHz": {"HSE06": 48.6, "DD-PBE0": 48.1, "r²SCAN": 52.7, "PBEsol": 56.9}, "axial_b_MHz": {"HSE06": 3.31, "DD-PBE0": 3.31, "r²SCAN": 3.32, "PBEsol": 3.58}, "principal_values_in_HSE06_MHz": [55.3, 45.4, 45.3], "axis_of_b_in_HSE06": "-0.26 -0.57 0.78", "quadrupole_coupling_eQVzz/h_MHz": {"HSE06": 7.24, "DD-PBE0": 7.3, "r²SCAN": 7.33, "PBEsol": 6.91}, "η_in_HSE06": 0.87}, {"nucleus": "⁶⁹Ga", "count": 1, "place_Å": "-1.63 0.81 -1.37", "from_the_nearest_atom_with_the_most_spin_Å": 1.94, "neighbours": "3 O at 1.82 to 1.88 Å and 1 C at 1.94 Å", "spin_on_each_atom": {"HSE06": 0.009, "DD-PBE0": 0.009, "r²SCAN": 0.007, "PBEsol": 0.011}, "spin_in_its_sphere_in_HSE06": {"s": -0.002, "d": 0.01}, "isotropic_a_MHz": {"HSE06": -46.8, "DD-PBE0": -47.8, "r²SCAN": -54.3, "PBEsol": -32.7}, "axial_b_MHz": {"HSE06": 7.08, "DD-PBE0": 7.15, "r²SCAN": 6.84, "PBEsol": 6.34}, "principal_values_in_HSE06_MHz": [-55.2, -52.6, -32.7], "axis_of_b_in_HSE06": "-0.18 0.74 -0.65", "quadrupole_coupling_eQVzz/h_MHz": {"HSE06": -31.3, "DD-PBE0": -31.5, "r²SCAN": -30.6, "PBEsol": -30.2}, "η_in_HSE06": 0.52}, {"nucleus": "⁶⁹Ga", "count": 1, "place_Å": "-1.46 2.39 1.84", "from_the_nearest_atom_with_the_most_spin_Å": 2.64, "neighbours": "5 O at 1.92 to 2.02 Å", "spin_on_each_atom": {"HSE06": 0.028, "DD-PBE0": 0.028, "r²SCAN": 0.026, "PBEsol": 0.03}, "spin_in_its_sphere_in_HSE06": {"s": 0.002, "p": 0.007, "d": 0.005}, "isotropic_a_MHz": {"HSE06": 34.2, "DD-PBE0": 32.2, "r²SCAN": 37.8, "PBEsol": 73.9}, "axial_b_MHz": {"HSE06": 7.4, "DD-PBE0": 7.4, "r²SCAN": 7.19, "PBEsol": 7.77}, "principal_values_in_HSE06_MHz": [49.0, 26.9, 26.8], "axis_of_b_in_HSE06": "-0.23 0.70 0.67", "quadrupole_coupling_eQVzz/h_MHz": {"HSE06": 32.8, "DD-PBE0": 33.0, "r²SCAN": 31.9, "PBEsol": 30.8}, "η_in_HSE06": 0.28}, {"nucleus": "⁶⁹Ga", "count": 1, "place_Å": "1.93 -0.68 1.57", "from_the_nearest_atom_with_the_most_spin_Å": 3.14, "neighbours": "3 O at 1.80 to 1.82 Å and 1 S at 2.23 Å", "spin_on_each_atom": {"HSE06": 0.009, "DD-PBE0": 0.009, "r²SCAN": 0.009, "PBEsol": 0.009}, "spin_in_its_sphere_in_HSE06": {"s": 0.002, "p": 0.004, "d": 0.002}, "isotropic_a_MHz": {"HSE06": 35.3, "DD-PBE0": 35.3, "r²SCAN": 37.1, "PBEsol": 37.4}, "axial_b_MHz": {"HSE06": 3.37, "DD-PBE0": 3.38, "r²SCAN": 3.34, "PBEsol": 3.38}, "principal_values_in_HSE06_MHz": [42.1, 32.0, 31.9], "axis_of_b_in_HSE06": "0.37 -0.27 0.89", "quadrupole_coupling_eQVzz/h_MHz": {"HSE06": 29.7, "DD-PBE0": 29.8, "r²SCAN": 27.9, "PBEsol": 27.8}, "η_in_HSE06": 0.43}, {"nucleus": "⁶⁹Ga", "count": 1, "place_Å": "1.65 -2.36 -1.99", "from_the_nearest_atom_with_the_most_spin_Å": 4.29, "neighbours": "5 O at 1.92 to 2.03 Å", "spin_on_each_atom": {"HSE06": 0.014, "DD-PBE0": 0.014, "r²SCAN": 0.015, "PBEsol": 0.016}, "spin_in_its_sphere_in_HSE06": {"s": 0.001, "p": 0.003, "d": 0.002}, "isotropic_a_MHz": {"HSE06": 22.2, "DD-PBE0": 21.1, "r²SCAN": 29.7, "PBEsol": 41.2}, "axial_b_MHz": {"HSE06": 3.3, "DD-PBE0": 3.28, "r²SCAN": 3.55, "PBEsol": 3.8}, "principal_values_in_HSE06_MHz": [28.8, 19.0, 18.9], "axis_of_b_in_HSE06": "-0.27 0.68 0.68", "quadrupole_coupling_eQVzz/h_MHz": {"HSE06": 25.6, "DD-PBE0": 25.8, "r²SCAN": 24.7, "PBEsol": 24.0}, "η_in_HSE06": 0.33}, {"nucleus": "¹⁷O", "count": 1, "place_Å": "-2.60 -0.75 -1.60", "from_the_nearest_atom_with_the_most_spin_Å": 2.9, "neighbours": "3 Ga at 1.84 to 1.92 Å", "spin_on_each_atom": {"HSE06": 0.028, "DD-PBE0": 0.028, "r²SCAN": 0.031, "PBEsol": 0.033}, "spin_in_its_sphere_in_HSE06": {"s": 0.002, "p": 0.023}, "isotropic_a_MHz": {"HSE06": -13.2, "DD-PBE0": -13.4, "r²SCAN": -13.9, "PBEsol": -11.2}, "core's_part_of_a_in_HSE06_MHz": 3.8, "axial_b_MHz": {"HSE06": -4.93, "DD-PBE0": -4.9, "r²SCAN": -5.43, "PBEsol": -5.45}, "principal_values_in_HSE06_MHz": [-23.1, -8.35, -8.23], "axis_of_b_in_HSE06": "0.54 0.49 0.69", "quadrupole_coupling_eQVzz/h_MHz": {"HSE06": 6.6, "DD-PBE0": 6.59, "r²SCAN": 6.43, "PBEsol": 6.48}, "η_in_HSE06": 0.14}], "agreement_between_methods": {"about": "Each is against HSE06. The overlap is 1 − Σ|s − s′|/Σ(|s| + |s′|) over all atoms, and is 1 where their spins are the same. The counts and the mean are over the shells above that have a principal value of 5 MHz or more in HSE06, and the mean is of the changes' sizes, in the principal value whose axis lies nearest to that of HSE06's largest. DD-PBE0 has nearly HSE06's share of exact exchange in this host, so their agreement is little test.", "DD-PBE0": {"overlap_of_the_atoms'_spins": 1.0, "shells_with_the_same_sign_of_a": "8 of 8", "same_strongest_shell": true, "mean_change_in_the_largest_principal_value_percent": 2}, "r²SCAN": {"overlap_of_the_atoms'_spins": 0.99, "shells_with_the_same_sign_of_a": "7 of 8", "same_strongest_shell": true, "mean_change_in_the_largest_principal_value_percent": 16}, "PBEsol": {"overlap_of_the_atoms'_spins": 0.92, "shells_with_the_same_sign_of_a": "7 of 8", "same_strongest_shell": true, "mean_change_in_the_largest_principal_value_percent": 31}}, "host_crystal": {"space_group": "C2/m", "primitive_cell_Å": ["0.0000 3.0398 0.0000", "-1.3888 0.0000 5.6410", "6.1283 -1.5199 0.0022"], "supercell_matrix": [[-2, -2, -1], [-4, 1, 0], [1, -1, -2]], "nearest_image_Å": 12.6}, "run_times": ["a rough start in PBEsol or PBEsol+U, an HSE06 relaxation, and the couplings in HSE06 and then in the three other methods, in VASP (170 atoms): 9,437 s on 32 vCPUs (AMD EPYC)."]}